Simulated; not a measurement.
{"formula": "SrCu2", "space_group": "P6/mmm", "property": "plasma frequency and Fermi velocity", "method": {"name": "r²SCAN", "program": "Our DFT code and BoltzTraP2 26.3.1", "known_error": "In our tests on 28 metals, its plasma frequencies missed the measured ones by 13% in the median and were mostly too high, most of all in the magnets Fe and FeSn, at 1.7 and 2.6 times the measured."}, "notes": ["BoltzTraP2 interpolated the bands from 624 irreducible k-points. The sums over the Fermi surface are at 300 K, without spin–orbit coupling. The plasma frequency is Drude's, unscreened. All electrons are taken to have one mean free path λ, which isn't calculated. Correlations that make electrons heavier are left out."], "caution": "The crystal's structure or ground state is in some doubt; see the notes after the results.", "structure": {"cell": {"a": 4.233, "c": 4.256}, "sites": [["Sr", "1a", 0, 0, 0], ["Cu", "2d", "1/3", "2/3", 0.5]], "relaxed_in": "r²SCAN", "starting_structure": "a calculated one, made by putting other elements into a structure from the Materials Project or the Crystallography Open Database and relaxing it with the learned potential PET-OMat"}, "values": {"plasma_frequency_eV": 5.26, "rms_fermi_velocity_1e5_m_per_s": 8.02, "resistivity_times_mean_free_path_1e-16_ohm_m2": 14.7, "lowest_plasma_frequency_eV": 4.31, "highest_plasma_frequency_eV": 5.68, "resistivity_times_mean_free_path_along_best_axis_1e-16_ohm_m2": 12.8, "resistivity_times_mean_free_path_along_worst_axis_1e-16_ohm_m2": 20.5}, "ground_state": {"method": "r²SCAN", "program": "our DFT code", "energy_above_hull_meV_per_atom": 35, "magnetic_order": "none"}, "notes_on_the_results": {"notes": ["The plasma frequency is 5.68 eV in the ab plane and 4.31 along c, with a root mean square of 5.26. On their own k-mesh, these sums have 0.36 states per eV and atom at the Fermi level.", "The resistivity times λ is 12.8 × 10⁻¹⁶ Ω m² in the ab plane and 20.5 along c, with a harmonic mean of 14.7.", "The remaining notes are on the crystal's structure and ground state.", "Only estimates put some other structures of this formula higher, so one may still be lower. They rest partly on a stored DFT result in VASP's r²SCAN, shifted by a fit to the scale of our DFT code's r²SCAN, and partly on structures that a learned potential relaxed, and DFT didn't."]}, "run_times": {"this_property": ["Our DFT code, r²SCAN single point with band energies, 5 runs (3 atoms, 9×9×9 k-mesh): from 6 s (bands at 96 k-points) to 14 s (bands at 320 k-points) on 4 vCPUs (Intel Xeon), summing to 52 s.", "BoltzTraP2, band interpolation and Boltzmann transport, 3 runs (3 atoms, 2 bands): from 7 s (270 irreducible k-points) to 8 s (624 irreducible k-points) on 4 vCPUs (Intel Xeon), summing to 23 s.", "Together these used 5.0 vCPU-minutes."]}}